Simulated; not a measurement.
{"formula": "C12H17NO5S", "space_group": "P-1", "property": "orbital make-up of the electronic states", "method": {"name": "r²SCAN+rVV10, with Löwdin's projections of the states", "program": "our DFT code", "known_error": "In our tests on 61 crystals, our DFT code and VASP agreed within 0.05 eV on a centre and 1 point on a share nine times in ten, but another choice of orbitals often changes a share by 10 to 60% of itself, and typically moves a centre by 0.1 eV, or by 0.3 for an early metal's d and 0.7 for a metal's p."}, "notes": ["Our DFT code projects the states on free atoms' orbitals, made orthogonal by Löwdin's method, and our own script averages over energy, so counts and shares are approximate.", "A shell's centre is the mean energy of the middle 80% of its filled states, over all its element's atoms, and its marks are the means around their 10% and 90% points. Its count includes its share of the bonds, so a formally empty shell has one too.", "What a shell has below the lowest energy that is counted, as in the 2s bands of N, O and F, is left out, so its count can be short.", "Energies are from the valence-band top, and states are counted down to −12 eV. A shell may have gaps between its marks, so its centre is a mean and needn't be a level. Weight in a distant band can pull a mark far out, and the centre too.", "The shares of the highest filled and the lowest empty state are means over any states that are degenerate with them. Those within 0.3 eV can differ, since a flatter band nearby can outweigh that state.", "The rest of the states lies in shells that aren't named, such as most elements' outer s, or in no orbital, as between the atoms.", "The remaining notes are on the crystal's structure and ground state.", "In a crystal of molecules, the gap in r²SCAN+rVV10 was typically 35 to 45% narrower than by G₀W₀ in our tests."], "structure": {"cell": {"a": 4.669, "b": 11.046, "c": 12.382, "alpha": 95.28, "beta": 99.64, "gamma": 92.25}, "sites": [["C", "2i", 0.0423, 0.1915, 0.2549], ["C", "2i", 0.025, 0.527, 0.2448], ["C", "2i", 0.0529, 0.0325, 0.6683], ["C", "2i", 0.1359, 0.5481, 0.1405], ["C", "2i", 0.1619, 0.049, 0.3908], ["C", "2i", 0.1746, 0.8906, 0.803], ["C", "2i", 0.2072, 0.161, 0.3518], ["C", "2i", 0.2247, 0.0028, 0.7645], ["C", "2i", 0.2474, 0.3578, 0.5119], ["C", "2i", 0.3194, 0.2044, 0.8782], ["C", "2i", 0.4514, 0.6924, 0.0814], ["C", "2i", 0.4601, 0.0942, 0.8241], ["H", "2i", 0.0363, 0.4294, 0.9243], ["H", "2i", 0.0581, 0.39, 0.7204], ["H", "2i", 0.0814, 0.2791, 0.2257], ["H", "2i", 0.0888, 0.1197, 0.6375], ["H", "2i", 0.1525, 0.543, 0.7724], ["H", "2i", 0.0824, 0.3993, 0.4562], ["H", "2i", 0.1413, 0.2983, 0.5601], ["H", "2i", 0.1502, 0.2365, 0.0193], ["H", "2i", 0.1628, 0.2382, 0.8133], ["H", "2i", 0.1981, 0.4974, 0.3056], ["H", "2i", 0.1598, 0.9116, 0.0779], ["H", "2i", 0.2424, 0.4695, 0.1083], ["H", "2i", 0.2919, 0.1042, 1.007], ["H", "2i", 0.2894, 0.026, 0.4666], ["H", "2i", 0.3059, 0.8668, 0.8778], ["H", "2i", 0.3942, 0.4266, 0.5645], ["H", "2i", 0.4223, 0.8709, 0.2373], ["O", "2i", 0.3516, 0.6498, 0.1663], ["O", "2i", 0.3413, 0.7942, 0.492], ["O", "2i", 0.3522, 0.9595, 0.096], ["O", "2i", 0.371, 0.6534, 0.9858], ["O", "2i", 0.4233, 0.6511, 0.6378], ["N", "2i", 0.1711, 0.165, 0.964], ["S", "2i", 0.4598, 0.2693, 0.433]], "relaxed_in": "r²SCAN+rVV10", "starting_structure": "a measured one from the Crystallography Open Database"}, "values": {"filled_shells": {"C 2p": {"electrons_per_atom": 2.8, "centre_eV": -4.53, "lower_mark_eV": -8.7, "upper_mark_eV": -0.8}, "H 1s": {"electrons_per_atom": 0.7, "centre_eV": -5.15, "lower_mark_eV": -9.4, "upper_mark_eV": -2.2}, "O 2p": {"electrons_per_atom": 4.7, "centre_eV": -3.22, "lower_mark_eV": -7.3, "upper_mark_eV": -0.8}, "N 2p": {"electrons_per_atom": 4.1, "centre_eV": -4.08, "lower_mark_eV": -7.8, "upper_mark_eV": -0.3}, "S 3p": {"electrons_per_atom": 1.7, "centre_eV": -6.41, "lower_mark_eV": -9.7, "upper_mark_eV": -4.1}}, "shares_within_0.3_eV_of_the_valence_band_top_percent": {"C 2p": 51, "O 2p": 27, "N 2p": 14, "H 1s": 4, "the rest": 4}, "shares_within_0.3_eV_of_the_conduction_band_bottom_percent": {"C 2p": 78, "O 2p": 6, "H 1s": 4, "S 3p": 4, "the rest": 8}, "shares_of_the_highest_filled_state_percent": {"C 2p": 71, "N 2p": 11, "O 2p": 11, "H 1s": 5, "the rest": 3}, "shares_of_the_lowest_empty_state_percent": {"C 2p": 78, "O 2p": 6, "H 1s": 4, "S 3p": 4, "the rest": 8}}, "ground_state": {"method": "r²SCAN+rVV10", "program": "our DFT code", "energy_above_hull_meV_per_atom": 191, "magnetic_order": "none"}, "notes_on_the_results": {"notes": ["The remaining notes are on the crystal's structure and ground state.", "Its volume ends 7% smaller than in the measured structure from which it began. The calculation leaves out thermal and zero-point expansion."]}, "run_times": {"this_property": ["Our DFT code, r²SCAN+rVV10 single point with density of states (72 atoms, 54 k-points, 300-point k-mesh for the density of states): 2.3 min on 16 vCPUs (AMD EPYC)."]}}